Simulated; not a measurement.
{"property": "binding of a point defect to a dislocation", "host": "InP", "host_structure": "zinc-blende", "dislocation": "30° Shockley partial", "burgers_vector": "1/6⟨112⟩, 2.41 Å long", "line": "⟨110⟩", "glide_plane": "{111}", "core": "In core", "form": "glide set, with its core atoms paired along the line", "defect": "Al in place of In", "series": ["Substitutes for In, and its vacancy, at the 30° Shockley partial (In core) in InP, by defect", "Al in place of In at the dislocations of InP, by dislocation"], "definition": "The defect's energy in the perfect crystal less that at its best place found at the core, each over the same cell without it, so that a positive value means attraction. The defect is defined by the atoms added and removed, and may take any shape. The main value has the Fermi level 65% of the way up each method's own gap, which is about as near to the middle as the clean cores stay neutral in HSE06, and on each side the charge that HSE06 makes stable there, among those found. The cores' own bands keep their filling.", "cell": "A periodic cell of 576 atoms, 16.7 Å long along the line, has two straight dislocations of opposite sign, joined by a ribbon of intrinsic stacking fault. Each lies 20 Å from the nearest other, and the cell was strained to cancel its mean stress, except along the line. The two cores are chemically unlike, and can carry opposite charges, which shifts each one's electrostatic potential. One dislocation takes the defect.", "method": "Plane-wave PAW DFT in our DFT code, at 0 K, with no vibrations or spin–orbit coupling. Every run has a cutoff of 330 eV (the middle of its fade, and below the program's default for many elements) and Gaussian smearing of 0.01 eV. r²SCAN relaxed the structures, at its own lattice. The values in HSE06 and a dielectric-dependent r²SCAN hybrid (10.3% exact exchange, which is 1/ε∞ in r²SCAN) are single points on those. Each supercell's energy follows our DFT code's search for lower electronic states, magnetic ones included. The reference is a perfect supercell of 576 atoms with the same length along the line. Forces are under 0.02 eV/Å, at the k-point (¼, ¼, ¼). Charged cells have Kumagai and Oba's correction, with r²SCAN's static permittivity (a mean of 12.7), and the two cells are aligned by the potential at the atoms farthest from the cores. A charge counts only where our own test finds its carriers bound to the defect, and not spread through the cell or along a core. A carrier that only a hybrid's own relaxation would trap is missed.", "search": "At the core the learned potential PET-MAD made 62 relaxations, from unlike sites and from random leaps. At each charge of the main search another learned potential relaxed 41 starts. DFT relaxed 24 structures: the lowest of those and some sites picked for their strain or bonding, and at other charges its own lowest and some with a bond opened. The perfect crystal was searched likewise, with 3 in DFT.", "known_errors": "This kind of calculation missed its small check against measurements. In Si, r²SCAN binds neutral O 44% and neutral B 90% more strongly than measured, and neutral Au 53% more weakly, though measurements average over sites. A weaker check of sites, mostly against images of nitride alloys, passed with 9 of 10: in eight cases in GaN, AlN and diamond (four from one experiment) r²SCAN puts the solute on the observed side of the core, as its size alone would, and in GaN it picks the dislocation that gathers more Al, but not the one that gathers more Mg. Binding energies in other hosts, and the charge levels, are unchecked. In 15 repeats, a cell with 1.8 times the atoms changed r²SCAN's binding by 0.025 eV (3%) on average, and by up to 0.08 eV (20%) for a charged dopant in GaAs. In 5, a longer line changed it by 0.016 eV (1%) on average. In 29 random cases, two searches from different seeds, one twice as wide and neither with exchanges of atoms, gave main values within 0.05 eV in 25. For a vacancy and an interstitial in SiC they differed by 0.6 and 0.7 eV (19 and 66%). In 6 cases the energy at some charge differed by over 0.1 eV, so the other charges and the levels are less sure. On 67 bindings in 14 semiconductors, r²SCAN in VASP differed by 0.024 eV (2%) on average, and at most by 0.18 eV (43%), for Cu in InP. That leaves out five in which VASP ended in another spin state, and those in which it gave no value. In 58 tests of r²SCAN, PBEsol and RPBE on small cells, these settings gave forces within 0.5% of those at 600 eV with the default cores.", "charge": {"at_the_core": 0, "in_the_perfect_crystal": 0}, "binding_energy_eV": {"r²SCAN": 0.13, "HSE06": 0.14, "dielectric-dependent r²SCAN hybrid": 0.14}, "by_charge": {"+3": {"r²SCAN at the core": "4 P at 2.37–2.42 Å, 1.0 μB, but not stable while the clean core is neutral, so the core itself may hold these carriers", "r²SCAN in the perfect crystal": "not calculated"}, "+2": {"r²SCAN at the core": "4 P at 2.35–2.42 Å, 0.0 μB, but not stable while the clean core is neutral, so the core itself may hold these carriers", "r²SCAN in the perfect crystal": "leaves holes in a band"}, "+1": {"r²SCAN at the core": "4 P at 2.37–2.40 Å, 1.0 μB, but not stable while the clean core is neutral, so the core itself may hold these carriers", "r²SCAN in the perfect crystal": "not calculated"}, "0": {"r²SCAN at the core": "4 P at 2.35–2.40 Å, 0.0 μB", "r²SCAN in the perfect crystal": "4 P at 2.40 Å, 0.0 μB", "binding_eV": {"r²SCAN": 0.13, "HSE06": 0.14}}, "−2": {"r²SCAN at the core": "leaves electrons in a band", "r²SCAN in the perfect crystal": "leaves electrons in a band"}}, "charge_levels": {"about": "Transitions between the charges that count, in eV above the perfect crystal's valence edge, so with no shallow, hydrogen-like ones. HSE06 has only the charges that r²SCAN makes stable in or near its gap, at the core or in the crystal. The core's are given only within the window in which the clean core stays neutral, as judged by the clean array's bands and by opening a bond to trap two carriers.", "r²SCAN": {"crystal's_gap": 1.03, "in_the_perfect_crystal": "none found", "window": [0.56, 1.01], "at_the_core": "none found", "binding_eV_with_the_Fermi_level_at_the_window's_ends": [0.16, 0.13]}, "HSE06": {"crystal's_gap": 1.36, "in_the_perfect_crystal": "none found", "window": [0.83, 1.33], "at_the_core": "none found", "binding_eV_with_the_Fermi_level_at_the_window's_ends": [0.16, 0.14]}}, "by_place": {"about": "r²SCAN's binding at each unlike place that it relaxed, with the charge 0 there and in the perfect crystal.", "columns": ["x from the core's middle (Å)", "y", "the clean site's volume (% over the crystal's)", "nearest atoms", "binding (eV)"], "rows": [[-1.1, 4.0, -1.8, "4 P at 2.35–2.40 Å", 0.13], [-1.1, 4.1, -4.1, "4 P at 2.37–2.40 Å", 0.13], [2.5, 4.0, -2.5, "4 P at 2.36–2.43 Å", 0.09], [-10.2, -9.7, 0.1, "4 P at 2.40–2.41 Å", -0.01, "between the dislocations"], [0.1, 0.8, 5.0, "3 P + 1 In at 2.36–2.72 Å", -0.16], [0.1, 0.8, 4.2, "3 P + 1 In at 2.37–2.72 Å", -0.18], [-1.1, 4.1, -1.8, "4 P at 2.37–2.40 Å", -1.06]]}, "structures_in_r²SCAN": {"about": "Of the main states. Atoms are given in Å from the guest, with z along the line, and at the core y normal to {111}. The crystal's nearest neighbours are 2.56 Å apart. A Löwdin charge depends on its basis, and suits only a comparison of the two places.", "clean_core": {"period_ang": 8.35, "in_8.35_ang_of_line": {"rings_of_3_4_5_or_7_atoms": {"5": 3}, "atoms_without_their_four_usual_neighbours": {"In bonded to 1 In and 3 P": 2}}, "shortest_and_longest_bonds_ang": {"In–P": [2.51, 2.65], "In–In": [2.8, 2.8]}, "least_and_greatest_bond_angle_deg": [89, 128]}, "at_the_core": {"ang_from_the_core's_middle": 4.2, "side": "the extra half-plane's (compressed)", "clean_site's_Voronoi_volume_percent_over_the_crystal's": -1.8, "clean_site's_neighbours": {"P": 4}, "nearest_atoms": "4 P at 2.35–2.40 Å", "ang_off_its_site": 0.02, "host_atoms_that_moved_over_0.3_bonds": 0, "Lowdin_charge_e": 0.42, "moment_added_to_the_cell_muB": 0.0, "atoms": ["Al 0.00 0.00 0.00", "P 1.08 -0.73 1.96", "P -2.22 -0.85 0.15", "P 1.12 -0.75 -1.98", "P -0.02 2.40 -0.01", "In 3.52 -0.02 1.88", "In -3.51 -0.07 -1.92", "In -2.16 -3.41 0.24", "In 2.37 3.33 -0.13", "In -1.21 3.34 2.06", "In -1.22 3.35 -2.05", "In 0.01 0.08 -4.12", "In 0.01 0.08 4.15", "In -3.50 -0.08 2.24", "In 3.54 -0.02 -2.26", "In 1.13 -3.20 2.68", "In 1.21 -3.20 -2.80"]}, "in_the_perfect_crystal": {"nearest_atoms": "4 P at 2.40 Å", "ang_off_its_site": 0.0, "host_atoms_that_moved_over_0.3_bonds": 0, "Lowdin_charge_e": 0.41, "moment_added_to_the_cell_muB": 0.0, "relaxation_volume_from_the_cell's_pressure_ang3": -12.1, "atoms": ["Al 0.00 0.00 0.00", "P 0.00 2.40 0.00", "P -2.27 -0.80 0.00", "P 1.13 -0.80 1.97", "P 1.13 -0.80 -1.97", "In 3.58 0.00 2.06", "In -1.19 3.37 2.07", "In 1.19 -3.37 2.06", "In 3.57 0.00 -2.07", "In -3.58 0.00 2.07", "In -1.19 3.37 -2.07", "In 1.19 -3.37 -2.07", "In 2.38 3.37 0.00", "In -3.57 0.00 -2.07", "In -2.38 -3.37 0.00", "In 0.00 0.00 4.14", "In 0.00 0.00 -4.14"]}}, "run_times": ["r²SCAN relaxation of the host alone in the dipole's cell, with a search for lower electronic states, in our DFT code (576 atoms): 53 s on one H100.", "a search of a defect's sites and shapes, with the learned potential PET-MAD, 2 runs (576 atoms): 190 to 209 s each on 16 vCPUs (AMD EPYC).", "r²SCAN relaxation of the defect in the dipole's cell, with a search for lower electronic states, in our DFT code, 24 runs (576 atoms): 50 to 165 s each on one H100.", "relaxations with a learned potential, and not DFT, 8 runs (576 atoms): 2 to 8 s each on one shared H100.", "r²SCAN relaxation of the host after the guest has left, in the dipole's cell, with a search for lower electronic states, in our DFT code, 2 runs (576 atoms): 77 to 81 s each on one H100.", "HSE06 single point of the defect in the dipole's cell, with a search for lower electronic states, in our DFT code, 3 runs (576 atoms): 125 s each on one H100.", "HSE06 single point of the host alone in the dipole's cell, with a search for lower electronic states, in our DFT code (576 atoms): 116 s on one H100.", "r²SCAN relaxation of carriers that the clean core traps, in the dipole's cell, with a search for lower electronic states, in our DFT code, 2 runs (576 atoms): 49 to 128 s each on one H200.", "HSE06 single point of carriers that the clean core traps, in the dipole's cell, with a search for lower electronic states, in our DFT code (576 atoms): 108 s on one H200.", "dielectric-dependent r²SCAN hybrid single point of the defect in the dipole's cell, with a search for lower electronic states, in our DFT code (576 atoms): 160 s on one H100.", "dielectric-dependent r²SCAN hybrid single point of the host alone in the dipole's cell, with a search for lower electronic states, in our DFT code (576 atoms): 146 s on one H200.", "r²SCAN relaxation of the host alone in the perfect supercell, with a search for lower electronic states, in our DFT code (576 atoms): 46 s on one H100.", "r²SCAN relaxation of the defect in the perfect supercell, with a search for lower electronic states, in our DFT code, 3 runs (576 atoms): 49 to 65 s each on one H100.", "HSE06 single point of the defect in the perfect supercell, with a search for lower electronic states, in our DFT code (576 atoms): 124 s on one H100.", "HSE06 single point of the host alone in the perfect supercell, with a search for lower electronic states, in our DFT code (576 atoms): 111 s on one H200.", "dielectric-dependent r²SCAN hybrid single point of the defect in the perfect supercell, with a search for lower electronic states, in our DFT code (576 atoms): 165 s on one H100.", "dielectric-dependent r²SCAN hybrid single point of the host alone in the perfect supercell, with a search for lower electronic states, in our DFT code (576 atoms): 148 s on one H200."]}